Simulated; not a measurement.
{"formula": "NH4NaSO4·2H2O", "space_group": "P2_12_12_1", "property": "Pockels effect", "method": {"name": "r²SCAN perturbation theory for χ⁽²⁾, the Raman tensors and the Born charges, and r²SCAN+rVV10 finite displacements for the vibrations at Γ, in a clamped cell at 0 K and at low optical frequency", "program": "The DFT code, with our own scripts for combining those by Veithen, Gonze and Ghosez's formula", "known_error": "In our tests on ten bulk crystals with gaps over 1.5 eV in r²SCAN, a main entry was typically 16% from the measured one and 0.6 to 1.3 times it, but three or four times off against films of AlN and GaN, and other entries were rougher."}, "notes": ["r is in Voigt's notation, with x, y and z along a, b and c. Symmetry gives the entries that aren't listed, and all change sign in the inverted crystal.", "Each largest value is over all polarisations of the light and directions of the field. The field's sense, which isn't given, is the one that makes r positive, and its parts' signs follow that.", "A field E changes the refractive index n by −n³rE/2.", "The groups that contain hydrogen are held in one orientation here. In a real crystal such groups often turn or are disordered, which can average their share of the effect away.", "The remaining notes are on the crystal's structure and ground state.", "The gap in r²SCAN+rVV10 is typically 20 to 30% too narrow, by our tests."], "values": {"largest_r_pm_per_V": 0.77, "largest_n3r_pm_per_V": 2.47, "largest_n3r_over_the_permittivity_along_the_field_pm_per_V": 0.5, "of_the_largest_r": {"light_polarised": "at θ = 45° from z and φ = 90° from x", "field": "along a", "electrons_part_pm_per_V": 0.12, "ions_part_pm_per_V": 0.65, "clamped_permittivity_along_the_field": 4.97, "vibrations_that_give_most": [{"frequency_cm-1": 240, "part_pm_per_V": -0.24, "kinetic_energy": "48% on O, 22% on N and 20% on Na"}, {"frequency_cm-1": 197, "part_pm_per_V": 0.22, "kinetic_energy": "43% on N, 28% on O, 17% on H and 11% on Na"}, {"frequency_cm-1": 211, "part_pm_per_V": 0.21, "kinetic_energy": "44% on Na and 38% on O"}]}, "r_pm_per_V": {"r41": 0.77, "r52": 0.33, "r63": -0.04}, "electrons_parts_pm_per_V": {"r41": 0.12, "r52": 0.12, "r63": 0.12}, "ions_parts_pm_per_V": {"r41": 0.65, "r52": 0.21, "r63": -0.16}, "refractive_indices_for_light_polarised": {"along a": 1.454, "along b": 1.477, "along c": 1.478}}, "measured": ["Measured: refractive index 1.452 (lecontite, at 589 nm, middle principal value).", "Measured: refractive index 1.44 (lecontite, at 589 nm, least principal value).", "Measured: refractive index 1.453 (lecontite, at 589 nm, greatest principal value)."], "structure": {"cell": {"a": 6.193, "b": 8.011, "c": 12.637}, "sites": [["Na", "4a", 0.0813, 0.2315, 0.4873], ["N", "4a", 0.1362, 0.1451, 0.1568], ["H", "4a", -0.0011, 0.7203, 0.3418], ["H", "4a", 0.1267, 0.6001, 0.824], ["H", "4a", 0.1385, 0.077, 0.0876], ["H", "4a", 0.1407, 0.0665, 0.2215], ["H", "4a", 0.1601, 0.4724, 0.9133], ["H", "4a", 0.2066, 0.7675, 0.1981], ["H", "4a", 0.2324, 0.4066, 0.6527], ["H", "4a", 0.2339, 0.7746, 0.6578], ["S", "4a", 0.1235, 0.1071, 0.884], ["O", "4a", 0.0731, 0.5828, 0.6828], ["O", "4a", 0.1088, 0.2668, 0.9403], ["O", "4a", 0.1406, 0.9677, 0.9607], ["O", "4a", 0.1718, 0.592, 0.8977], ["O", "4a", 0.1833, 0.8939, 0.3133], ["O", "4a", 0.1955, 0.6985, 0.1347]], "relaxed_in": "r²SCAN+rVV10", "starting_structure": "a calculated one from the Materials Project"}, "ground_state": {"method": "r²SCAN+rVV10", "program": "dft", "energy_above_hull_meV_per_atom": 1, "magnetic_order": "none"}, "notes_on_the_results": {"notes": ["The electrons' response keeps r²SCAN's own gap, which is about 5.8 eV on its k-mesh, though a mesh can miss the band edges. The cell is clamped, as above its acoustic resonances, so the part that a piezoelectric strain adds is left out.", "An assumed error of 0.06 eV/Å² in the force constants could change the largest r by about 0.12 pm/V.", "The product n³r is largest for about the same light and field as r.", "The ratio of n³r to the clamped permittivity along the field is largest for about the same light and field as r."]}, "run_times": {"this_property": ["r²SCAN DFPT Raman tensors and χ⁽²⁾ with their ground state (68 atoms, 12 k-points, 24-point k-mesh for the density and further k-points of its own for the field's response): 5.2 min on 16 vCPUs (Intel Xeon).", "r²SCAN+rVV10 finite-difference Γ-point phonons with their ground state (68 atoms, 18 k-points): 19 min on 16 vCPUs (Intel Xeon).", "r²SCAN DFPT permittivity and Born charges with their ground state (68 atoms, 18 k-points, further k-points of its own for the field's response): 41 s on 16 vCPUs (Intel Xeon).", "Together these used 6.6 vCPU-hours."]}}